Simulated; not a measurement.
{"step": "CH2CHC* + O* → CHCHC* + OH*", "face": "Ir(111)", "about": "Part of a network of reactions for the thermal atomic layer deposition of Ir on itself. The slab was cut from the crystal at rev-vdW-DF2's lattice (a = 3.859 Å), and is 11.1 Å thick, with its lowest 67% of atoms held. In rev-vdW-DF2's tests of this slab with Cl, CO and an adatom, a finer k-mesh than the energies' moved an energy of adsorption by up to 0.02 eV (1.0%), a wider cell (where the site was the same) by 0.05 eV (2.3%), and more held layers by 0.06 eV (2.9%), where the percentages are of those energies' mean size.", "method": "Plane-wave PAW DFT in our DFT code. rev-vdW-DF2 made the structures and vibrations, from starts that learned potentials proposed, and r²SCAN+rVV10, optB88-vdW and RPBE are single points on those structures. optB88-vdW is close kin to rev-vdW-DF2, so their agreement shows little, and RPBE has no dispersion, so it binds large fragments too weakly. A star marks what is adsorbed. Each fragment is alone in its cell on a clean face, where a film that grows is crowded and rough. Energies are electronic, with no zero-point energy unless they say so. The slab is Ir96, with its lowest 64 atoms held, in a cell of 1.03 nm² by 27.5 Å, with a dipole correction. Its k-mesh is 2×2 shifted for structures and 3×3 shifted for energies, which are extrapolated from a Gaussian smearing of 0.2 eV. Each energy had a search for lower electronic states. rev-vdW-DF2's also tested for a magnet, and the other methods have spin only where it found one. Wavenumbers are with the slab held still, so by the reduced mass the stretch of a bond to one of its atoms is too low, by up to about half where that atom is much the lighter. Reactants and products are each at their lowest found, and apart, from runs that aren't among those timed here. Atoms count as bonded within 1.22 times the sum of their covalent radii plus 0.1 Å, and hollows of different stacking aren't told apart.", "search": "The learned potential PET-MAD began 18 scans and 40 guesses with the bonds half made, and refined the lowest, which it also tried at 24 other places. Another learned potential climbed from 32 copies of the lowest tops. DFT tried 3 of the lowest paths, and a lower one may exist. Moves between sites and conformers are taken to be faster than the step. One calculator jumped between all these structures, which is the likely cause of any warning on its trajectory's energy.", "known_errors": ["Against 15 barriers of small molecules on Ru, Rh, Ir and NiAl, derived from measurements (three are those of functionals that match molecular beams, one of them RPBE), the mean absolute error was 0.41 eV (46% of the mean size) in rev-vdW-DF2, 0.50 (55%) in r²SCAN+rVV10, 0.35 (39%) in optB88-vdW and 0.16 (18%) in RPBE. On average rev-vdW-DF2 put the 7 from the gas 0.56 eV (77%) too low, the 5 splittings on the surface 0.29 eV (31%) too low and the 3 recombinations 0.28 eV (22%) too high. In rev-vdW-DF2, 29 differences between them of over 0.2 eV (0.87 on average) were 58% off, and 86% had the right sign. So rev-vdW-DF2 missed our pass mark (0.2 eV and 25%, with differences under 50% off and 85% right in sign). RPBE met it. Trends between faces are barely tested. No measured case had a halogen, a precursor or a large ligand, or was on Mo or a silicide.", "A random 162 steps were searched again on PET-MAD alone, about three times as hard and from another seed. In rev-vdW-DF2 its top was over 0.1 eV lower (about 14% of a typical barrier) in 24, and that much higher in 11. Only 10 of the lower ones were converged saddles that lead to the products, and those were at most 0.5 eV lower.", "As a test of the program alone, VASP made r²SCAN+rVV10 single points on the same structures for 1099 steps of smaller fragments without spin. Its barriers differed from our DFT code's by a mean 0.004 eV (0.6% of their mean size), and by at most 0.03."], "outcome": "The top is a saddle that was converged on DFT's forces, with a negative curvature along its mode. DFT relaxations from its two sides gave the structures before and after it. Those could stop at 0.05 eV/Å, so either may be a shelf and no true minimum.", "top_above_the_reactants_eV": {"rev-vdW-DF2": 1.38, "r²SCAN+rVV10": 1.47, "optB88-vdW": 1.45, "RPBE": 1.46, "range": "0.09 eV, 6% of their mean size (0.09 eV without RPBE)"}, "reaction_energy_eV": {"rev-vdW-DF2": 0.37, "r²SCAN+rVV10": 0.29, "optB88-vdW": 0.44, "RPBE": 0.4, "range": "0.15 eV, 40% of their mean size (0.15 eV without RPBE)", "signs": "agree"}, "rates": {"about": "By transition-state theory, at kT/h over the highest in free energy of the top and the two sides, with no tunnelling, diffusion or count of equivalent paths. Where two fragments meet, a constant is per site, and is to be multiplied by both coverages. The adsorbate's atoms vibrate harmonically on a rigid slab, with imaginary modes and those under 50 cm⁻¹ raised to that, which understates the entropy of what is loosely bound.", "°C": [200, 300, 400], "forward": {"rev-vdW-DF2_zero_point_change_to_the_top_eV": -0.15, "rev-vdW-DF2_prefactor_over_the_top_at_300_°C_per_s": "8.1e+12", "log10_rate_constant_per_s": {"rev-vdW-DF2": [-0.3, 2.1, 3.7], "r²SCAN+rVV10": [-1.2, 1.3, 3.1], "optB88-vdW": [-1.0, 1.5, 3.2], "RPBE": [-1.0, 1.5, 3.2], "range": [0.9, 0.8, 0.6], "range_without_RPBE": [0.9, 0.8, 0.6]}}, "backward": {"rev-vdW-DF2_zero_point_change_to_the_top_eV": -0.14, "rev-vdW-DF2_prefactor_over_the_top_at_300_°C_per_s": "3.8e+12", "log10_rate_constant_per_s": {"rev-vdW-DF2": [3.3, 4.9, 6.1], "r²SCAN+rVV10": [1.5, 3.5, 4.8], "optB88-vdW": [3.3, 4.9, 6.1], "RPBE": [2.9, 4.6, 5.8], "range": [1.8, 1.4, 1.3], "range_without_RPBE": [1.8, 1.4, 1.3]}}}, "in_rev-vdW-DF2": {"apart": {"CH2CHC*": "C to 3 Ir; C to 1 Ir (×2)", "O*": "O to 3 Ir", "CHCHC*": "C to 3 Ir; C to 1 Ir; C to 2 Ir", "OH*": "O to 2 Ir"}, "along_the_path": {"before": {"eV_against_the_top_on_the_structures_mesh": -1.16, "parting_C4–H6_Å": 1.1, "forming_H6–O7_Å": 2.49, "bonded": "C to 3 Ir; C to 1 Ir (×2); O to 3 Ir"}, "top": {"eV_against_the_top_on_the_structures_mesh": 0.0, "parting_C4–H6_Å": 1.37, "forming_H6–O7_Å": 1.25, "bonded": "C to 3 Ir; C to 1 Ir (×2); O to 2 Ir"}, "after": {"eV_against_the_top_on_the_structures_mesh": -0.77, "parting_C4–H6_Å": 2.41, "forming_H6–O7_Å": 0.98, "bonded": "C to 3 Ir; C to 1 Ir; C to 2 Ir; O to 2 Ir"}}, "at_the_top": {"bonds_to_the_slab_Å": {"C1–Ir(s)": [2.0, 2.02, 2.06], "C2–Ir(s)": [2.25], "C4–Ir(s)": [2.09], "O7–Ir(s)": [2.04, 2.11]}, "own_bonds_Å": {"C1–C2": 1.45, "C2–H3": 1.1, "C2–C4": 1.46, "C4–H5": 1.1, "C4–H6": 1.37, "H6–O7": 1.25}, "bader_charge_e": -0.99, "bader_charges_e": {"C1": -0.39, "C2": -0.05, "H3": 0.08, "C4": -0.25, "H5": 0.05, "H6": 0.38, "O7": -0.8}, "work_function_eV": {"clean": 5.75, "with_it": 5.27}, "d_band_centre_of_the_bonded_atoms_when_clean_eV": -2.13, "largest_move_of_a_slab_atom_Å": 0.16, "wavenumbers_cm-1": "1497i 197 267 289 360 424 496 508 525 551 683 780 863 989 1087 1110 1142 1274 1332 3013 3038", "structure_Å": "C1 0.00 0.00 1.24; C2 -0.67 -0.93 2.12; H3 -1.31 -0.56 2.93; C4 -0.25 -2.33 2.06; H5 -0.68 -2.98 2.83; H6 1.12 -2.26 2.06; O7 2.25 -1.90 1.65; Ir(s) -1.49 -0.76 0.03; Ir(s) -0.04 1.66 0.12; Ir(s) 1.45 -0.77 0.06; Ir(s) -0.10 -3.13 0.14; Ir(s) 2.70 -3.12 0.07"}}, "run_times": ["a search for a fragment's poses with the learned potential PET-MAD (102 atoms): 191 s on 16 vCPUs (AMD EPYC).", "a search for a step's saddles with the learned potential PET-MAD (103 atoms): 1,640 s on 16 vCPUs (AMD EPYC).", "rev-vdW-DF2 search for a saddle and its ends in our DFT code, with the learned potential PET-MAD choosing the steps (103 atoms): 1,403 s on 16 vCPUs (AMD EPYC).", "rev-vdW-DF2 relaxation of a slab in our DFT code (96 atoms): 58 s on 16 vCPUs (AMD EPYC).", "rev-vdW-DF2 single point on a slab in our DFT code, with a search for lower electronic states, 3 runs (96 to 103 atoms): 30 to 632 s each on 16 vCPUs (AMD EPYC).", "r²SCAN+rVV10 single point on a slab in our DFT code, with a search for lower electronic states, 2 runs (96 to 103 atoms): 206 to 479 s each on 16 vCPUs (AMD EPYC).", "optB88-vdW single point on a slab in our DFT code, with a search for lower electronic states, 2 runs (96 to 103 atoms): 52 to 100 s each on 16 vCPUs (AMD EPYC).", "RPBE single point on a slab in our DFT code, with a search for lower electronic states, 2 runs (96 to 103 atoms): 39 to 82 s each on 16 vCPUs (AMD EPYC).", "searches for saddles and their ends with a learned potential, and not DFT (103 atoms): 14 s on one shared H100.", "rev-vdW-DF2 force constants of an adsorbate by finite differences in our DFT code, 2 runs (103 atoms): 689 to 746 s each on 16 vCPUs (AMD EPYC)."]}